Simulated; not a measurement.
{"formula": "BaAg2CrS4", "space_group": "I-42m", "property": "relaxed structure and formation energy", "method": {"name": "r²SCAN", "program": "dft", "known_error": "On compounds other than oxides and halides in our tests, it missed measured formation enthalpies by 0.06 eV per atom and volumes by 1.6% on average. Its competing phases and elements may have used any of our builds. Put on one zero, their energies agreed within 0.13 meV per atom in nine of ten, but about one magnetic run in fifty ended in another state."}, "notes": ["A learned potential took the relaxation's first steps, and DFT finished it. No distortion of lower symmetry was looked for, except any that an order of spins or orbitals brings, so the crystal may be unstable against one.", "The hull is built from a list of measured and predicted phases of these elements, in the same method. Most of those were relaxed by a learned potential and then loosely by DFT, which in a few left the potential's cell as it was.", "In our tests the cohesive energies of 22 transition metals missed by 0.4 eV per atom on average, and a compound carries its elements' errors in proportion.", "Our list of phases has no other structure of this formula, so none was compared.", "Its gap is called direct or indirect in the zone of the magnetic cell, which is twice as large as the crystal's primitive cell and folds its bands.", "r²SCAN can choose the wrong magnetic order, or give one to a crystal that really has none."], "caution": "Some of these results are doubtful; see the notes after them.", "values": {"formation_energy_eV_per_atom": -0.947, "energy_above_hull_meV_per_atom": 76, "cohesive_energy_eV_per_atom": 3.83, "band_gap_eV": 0.5, "gap_is_direct": false, "least_direct_gap_eV": 0.68, "density_g_per_cm3": 4.74, "volume_Å3_per_atom": 23.35, "magnetic_order": "antiferromagnetic", "kind_of_order_is_decided_in_this_method": true, "net_moment_μB_per_formula_unit": 0.0, "dimensions_of_bonding": 3, "is_polar": false, "nearest_neighbours_Å": {"Cr–S": 2.19, "Ag–S": 2.58, "Ba–S": 3.24}, "neighbours": {"Ag": "4 S at 2.58 Å [AgS₄, with angles of 95 and 144°]", "Ba": "8 S (4 at 3.24 and 4 at 3.35 Å) [BaS₈ triangular dodecahedron]", "Cr": "4 S at 2.19 Å [CrS₄ tetrahedron]", "S": "1 Cr at 2.19 Å, 2 Ag at 2.58 Å and 2 Ba at 3.24 and 3.35 Å"}, "shortest_distances_of_other_pairs_Å": {"Ag–Ba": 3.95, "Ag–Cr": 3.95}, "lowest_mixture_of_other_formulas": [{"formula": "AgCrS2", "space_group": "R-3m", "share_of_atoms": 0.5, "formation_energy_eV_per_atom": -0.744, "structure_is_by_analogy": true}, {"formula": "BaAg2S2", "space_group": "R-3", "share_of_atoms": 0.312, "formation_energy_eV_per_atom": -1.079, "structure_is_from": "our own calculations"}, {"formula": "BaS2", "space_group": "C2/c", "share_of_atoms": 0.188, "formation_energy_eV_per_atom": -1.672, "structure_is_from": "the Materials Project"}], "energy_above_that_mixture_meV_per_atom": 76}, "structure": {"cell": {"a": 6.753, "c": 8.192}, "sites": [["Ag", "4d", 0, 0.5, 0.25], ["Ba", "2a", 0, 0, 0], ["Cr", "2b", 0, 0, 0.5], ["S", "8i", 0.1876, 0.1876, 0.3462]], "relaxed_in": "r²SCAN", "before_relaxation": {"source": "a calculated one from the Alexandria database", "space_group": "I-42m", "cell": {"a": 6.777, "c": 8.274}, "sites": [["Ag", "4d", 0, 0.5, 0.25], ["Ba", "2a", 0, 0, 0], ["Cr", "2b", 0, 0, 0.5], ["S", "8i", 0.1871, 0.1871, 0.3468]]}}, "notes_on_the_results": {"notes": ["Through its 4 S, Ag shares edges with 4 Ba, and corners with 4 Ag (Ag–S–Ag 135°) and 4 Cr. Through its 8 S, Ba shares edges with 8 Ag and 2 Cr, and corners with 8 Ba and 4 Cr. Through its 4 S, Cr shares edges with 2 Ba, and corners with 8 Ag and 4 Ba.", "The formation energy is relative to fcc Ag, bcc Ba, antiferromagnetic bcc Cr and orthorhombic S₈.", "The AgCrS₂ in the mixture lies 14 meV per atom below a measured form, which is in space group R3m (COD 1534298).", "The BaAg₂S₂ in the mixture lies 27 meV per atom below a measured form, which is in space group P-3m1 (COD 1509711).", "Without a U, the gap in r²SCAN of a compound with moments on an open d shell can be several times too narrow."]}, "run_times": {"relaxation_and_ground_state": ["The learned potential PET-OMat, first guess at the structure, which DFT may not use (8 atoms): 11 s on 4 vCPUs (AMD EPYC).", "r²SCAN single point, 10 runs: from 5 s (8 atoms, 75 k-points, light settings) to 40 s (16 atoms, 96 k-points, spin-polarised) on 4 vCPUs (AMD EPYC), summing to 2.9 min.", "r²SCAN relaxation (8 atoms, 5×5×5 k-mesh, spin-polarised, 6 steps): 10 s on 16 vCPUs (AMD EPYC).", "r²SCAN single point with band energies, 2 runs (16 atoms, 96 k-points, spin-polarised): 14 s (bands at 6 k-points) and 27 s (bands at 42 k-points) on 16 vCPUs (AMD EPYC).", "Together these used 26 vCPU-minutes."]}}